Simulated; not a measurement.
{"formula": "Zr4InGeN2", "space_group": "P-6m2", "property": "plasma frequency and Fermi velocity", "method": {"name": "r²SCAN", "program": "The DFT code and BoltzTraP2 26.3.1", "known_error": "In our tests on 28 metals, its plasma frequencies missed the measured ones by 13% in the median and were mostly too high, most of all in the magnets Fe and FeSn, at 1.7 and 2.6 times the measured."}, "notes": ["BoltzTraP2 interpolated the bands from 320 irreducible k-points. The sums over the Fermi surface are at 300 K, without spin–orbit coupling. The plasma frequency is Drude's, unscreened. All electrons are taken to have one mean free path λ, which isn't calculated. Correlations that make electrons heavier are left out."], "structure": {"cell": {"a": 3.292, "c": 14.212}, "sites": [["Zr", "2g", 0, 0, 0.3503], ["Zr", "2h", "1/3", "2/3", 0.1745], ["In", "1a", 0, 0, 0], ["Ge", "1d", "1/3", "2/3", 0.5], ["N", "2i", "2/3", "1/3", 0.2612]], "relaxed_in": "r²SCAN", "starting_structure": "a calculated one from the Open Quantum Materials Database"}, "values": {"plasma_frequency_eV": 4.2, "rms_fermi_velocity_1e5_m_per_s": 5.17, "resistivity_times_mean_free_path_1e-16_ohm_m2": 16.0, "lowest_plasma_frequency_eV": 2.73, "highest_plasma_frequency_eV": 4.77, "resistivity_times_mean_free_path_along_best_axis_1e-16_ohm_m2": 12.9, "resistivity_times_mean_free_path_along_worst_axis_1e-16_ohm_m2": 31.2}, "ground_state": {"method": "r²SCAN", "program": "dft", "energy_above_hull_meV_per_atom": 98, "magnetic_order": "none"}, "notes_on_the_results": {"notes": ["The plasma frequency is 4.77 eV in the ab plane and 2.73 along c, with a root mean square of 4.20. On their own k-mesh, these sums have 0.42 states per eV and atom at the Fermi level.", "The resistivity times λ is 12.9 × 10⁻¹⁶ Ω m² in the ab plane and 31.2 along c, with a harmonic mean of 16.0."]}, "run_times": {"this_property": ["r²SCAN single point with band energies, 2 runs (8 atoms, 432 k-points): 17 s (bands at 72 k-points) and 23 s (bands at 132 k-points) on 4 vCPUs (AMD EPYC).", "r²SCAN single point with band energies, 3 runs (8 atoms, 432 k-points, bands at 320 k-points): 10 to 24 s each on 16 vCPUs (AMD EPYC), summing to 51 s.", "BoltzTraP2, band interpolation and Boltzmann transport, 3 runs (8 atoms): from 4 s (7 bands, 132 irreducible k-points) to 7 s (8 bands, 72 irreducible k-points) on 4 vCPUs (AMD EPYC), summing to 16 s.", "Together these used 17 vCPU-minutes."]}}